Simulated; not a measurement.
{"formula": "MnSnTe2", "space_group": "R-3m", "property": "orbital make-up of the electronic states", "method": {"name": "r²SCAN+rVV10, with Löwdin's projections of the states", "program": "our DFT code", "known_error": "In our tests on 61 crystals, our DFT code and VASP agreed within 0.05 eV on a centre and 1 point on a share nine times in ten, but another choice of orbitals often changes a share by 10 to 60% of itself, and typically moves a centre by 0.1 eV, or by 0.3 for an early metal's d and 0.7 for a metal's p."}, "notes": ["Our DFT code projects the states on free atoms' orbitals, made orthogonal by Löwdin's method, and our own script averages over energy, so counts and shares are approximate.", "A shell's centre is the mean energy of the middle 80% of its filled states, over all its element's atoms, and its marks are the means around their 10% and 90% points. Its count includes its share of the bonds, so a formally empty shell has one too.", "Energies are from the Fermi level, and states are counted down to −12 eV, or −17 for Sn 5s, Sn 5p, Te 5s and Te 5p. A shell may have gaps between its marks, so its centre is a mean and needn't be a level. Weight in a distant band can pull a mark far out, and the centre too.", "Densities of states are of both spins, and are converged to about 5%, except beside narrow peaks and in dips. Those at the Fermi level are averaged over about 0.1 eV, so beside a steep edge they take in its tail.", "The rest of the states lies in shells that aren't named, such as most elements' outer s, or in no orbital, as between the atoms. Most metals' empty p shells aren't projected on, so their neighbours' counts and shares take in part of that weight.", "These states are calculated without spin–orbit coupling, which would split Sn 5p and Te 5p.", "The remaining notes are on the crystal's structure and ground state.", "r²SCAN+rVV10 can give a metal moments that are too large, or that the real one lacks, and can choose the wrong order."], "caution": "The crystal's structure or ground state is in some doubt; see the notes after the results.", "structure": {"cell": {"a": 4.279, "c": 21.269}, "sites": [["Mn", "3a", 0, 0, 0], ["Sn", "3b", 0, 0, 0.5], ["Te", "6c", 0, 0, 0.2588]], "relaxed_in": "r²SCAN+rVV10", "starting_structure": "a calculated one from the Alexandria database"}, "values": {"filled_shells": {"Mn 3d": {"electrons_per_atom": 5.4, "centre_eV": -4.29, "lower_mark_eV": -5.1, "upper_mark_eV": -2.6}, "Sn 5s": {"electrons_per_atom": 1.9, "centre_eV": -6.8, "lower_mark_eV": -9.9, "upper_mark_eV": -1.6}, "Sn 5p": {"electrons_per_atom": 1.9, "centre_eV": null, "lower_mark_eV": null, "upper_mark_eV": -1.8}, "Te 5s": {"electrons_per_atom": 1.8, "centre_eV": -12.12, "lower_mark_eV": -12.9, "upper_mark_eV": -8.8}, "Te 5p": {"electrons_per_atom": 4.6, "centre_eV": -3.61, "lower_mark_eV": -6.3, "upper_mark_eV": -1.6}}, "states_at_the_fermi_level_per_eV_per_atom": 0.042, "mean_states_per_eV_per_atom_in_ranges_from_the_fermi_level": {"−1.5 to 0 eV": 0.21, "−0.3 to 0 eV": 0.019, "0 to 0.3 eV": 0.19, "0 to 1.5 eV": 0.96}, "shares_at_the_fermi_level_percent": {"Sn 5p": 42, "Te 5p": 14, "Mn 3d": 7, "Sn 5s": 4, "Te 5s": 3, "the rest": 29}, "states_at_the_fermi_level_per_eV_per_atom_of_its_element": {"Mn 3d": 0.012, "Sn 5s": 0.007, "Sn 5p": 0.07, "Te 5s": 0.003, "Te 5p": 0.012}}, "ground_state": {"method": "r²SCAN+rVV10", "program": "our DFT code", "energy_above_hull_meV_per_atom": 54, "magnetic_order": "antiferromagnetic"}, "notes_on_the_results": {"notes": ["Part of Sn 5p lies far down, among the s bands, which pull its lower mark down to −12.0 eV, and can pull its centre too, which comes out at −4.83 eV, so neither is given as a value.", "Within 1.5 eV of the Fermi level the density of states, per eV and atom and averaged over about 0.1 eV, is highest (1.87) at +1.40 eV. Within 1.5 eV of the Fermi level it is lowest (0.017) at −0.15 eV.", "The remaining notes are on the crystal's structure and ground state.", "A non-collinear magnetic order, of which none was calculated, is likely to be lower."]}, "run_times": {"this_property": ["Our DFT code, r²SCAN+rVV10 single point with density of states (8 atoms, 10×10×10 k-mesh, 18×18×18 k-mesh for the density of states, spin-polarised): 78 s on 16 vCPUs (AMD EPYC)."]}}